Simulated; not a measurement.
{"formula": "LuFe2O4", "space_group": "P2/c", "property": "the elastic constants, and the bulk, shear and Young's moduli, in a hybrid", "method": {"name": "small strains in a hybrid, starting from the crystal as relaxed in PBE0", "program": "dft", "run_in": "PBE0", "as_run": ["The DFT code strained the relaxed crystal in PBE0. Its stresses aren't corrected for its coarse k-mesh, since we make no such correction for a magnetic insulator."], "in_general": "The crystal is strained slightly along each independent direction, in the hybrid that relaxed it and its own magnetic order. Each cell's atoms are relaxed on a coarse k-mesh, and r²SCAN's change of stress on a fine one corrects for that, except in a magnetic or correlated insulator, or where a strain nearly closes r²SCAN's gap. The moduli are Hill's means at 0 K. The DFT code relaxes the crystal and each strained cell's atoms, and gives the stresses. Our own scripts combine them and fit the constants."}, "notes": ["The DFT code strained the relaxed crystal in PBE0. Its stresses aren't corrected for its coarse k-mesh, since we make no such correction for a magnetic insulator."], "caution": "Some of these results are doubtful; see the notes after them.", "structure": {"cell": {"a": 8.547, "b": 3.484, "c": 5.874, "beta": 103.84}, "sites": [["Lu", "2e", 0, 0.2504, 0.25], ["Fe", "4g", 0.3634, 0.248, 0.0552], ["O", "4g", 0.1256, 0.2494, 0.9582], ["O", "4g", 0.3833, 0.2543, 0.3991]], "relaxed_in": "PBE0", "starting_structure": "a calculated one from the Materials Project"}, "values": {"bulk_modulus_in_GPa": null, "shear_modulus_in_GPa": null, "Young's_modulus_in_GPa": null}, "notes_on_the_results": {"notes": ["Stiffness: a strain of about 1% moves atoms by up to 0.19 Å, too far for the stresses to be taken as linear in it, so there are no reliable elastic constants. The crystal is very soft along that motion, or unstable. Atoms of the site O2 move furthest, one of them roughly along c, under the strain ε₂ = −1%, ε₄ = −0.4%, ε₆ = −1.5% (x along a and y in the plane of a and b).", "A linear fit to the stresses all the same gives, in GPa, C₁₁ = 235, C₁₂ = 137, C₁₃ = 117, C₂₂ = 248, C₂₃ = 133, C₃₃ = 236, C₄₄ = 73.4, C₅₅ = 55.9, C₆₆ = 27.4, C₁₅ = 2.8, C₂₅ = −14.6, C₃₅ = −8.6, C₄₆ = −2.0 (atoms relaxed under strains of about 1%, x along a and y in the plane of a and b). Hill's mean of those gives a bulk modulus of 165 GPa and a shear modulus of 50.3 GPa. These numbers may be far off, and don't count as results."]}, "run_times": {"this_calculation": ["PBE0 relaxation in a fixed cell for the elastic constants, 9 runs (28 atoms, 30 k-points, spin-polarised): from 66 s (4 steps) to 14 min (16 steps) on 32 vCPUs, summing to 45 min."]}}